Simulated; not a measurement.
{"formula": "Ca2InMoO6", "space_group": "C2/m", "property": "a calculation that gave no result", "of": {"calculation": "magnetocrystalline anisotropy", "settings": {"functional": "r2SCAN", "self-consistent": false}}, "method": {"name": "magnetocrystalline anisotropy, for the crystal as relaxed in r²SCAN+U (U = 2.7 eV on Mo)", "program": "dft"}, "notes": ["The remaining notes are on the crystal's structure and ground state.", "The gap in r²SCAN+U may be too narrow, but a U on Mo or W can also open a gap in a crystal that is really a metal.", "r²SCAN+U can choose the wrong magnetic order, or give one to a crystal that really has none.", "A U can give moments to a compound with one d electron that really has none, as it does the metal SrVO₃, and VO₂, whose ions really pair."], "structure": {"cell": {"a": 9.661, "b": 5.677, "c": 5.614, "beta": 125.44}, "sites": [["Ca", "4i", 0.2495, 0, 0.7205], ["In", "2a", 0, 0, 0], ["Mo", "2d", 0, 0.5, 0.5], ["O", "4i", 0.2707, 0, 0.1596], ["O", "8j", 0.0644, 0.2566, 0.3218]], "relaxed_in": "r²SCAN+U (U = 2.7 eV on Mo)", "starting_structure": "a calculated one from the Alexandria database"}, "ground_state": {"method": "r²SCAN+U", "program": "dft", "energy_above_hull_meV_per_atom": 51, "magnetic_order": "antiferromagnetic"}, "notes_on_the_results": {"notes": ["The anisotropy is not settled, since second variation couldn't be solved, and self-consistent runs alone aren't made for an order of so low a symmetry. The finest k-mesh has 64 points, with a smearing of 0.05 eV."]}, "run_times": {"this_calculation": ["r²SCAN single point with force-theorem magnetic anisotropy, stopped by an error (20 atoms, 32 k-points, spin-polarised): 24 s on 16 vCPUs (AMD EPYC).", "r²SCAN single point, 2 runs (20 atoms, spin-polarised): 17 s (32 k-points) and 23 s (64 k-points) on 16 vCPUs (AMD EPYC).", "pymatgen, Ewald sums of magnetic dipoles: 1 s on 4 vCPUs (AMD EPYC).", "Together these used 17 vCPU-minutes."]}}